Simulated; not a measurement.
{"material": "amorphous Sc₀.₈Al₀.₂O₁.₅ on Ge", "family": "amorphous insulators on silicon, germanium and other cubic channels", "design": {"channel": "Ge", "host": "Sc", "guest": "Al", "share": 0.2, "nitrogen": 0}, "what": "one cell of amorphous Sc₀.₈Al₀.₂O₁.₅", "formula": "Al9Sc35O66", "method": "Quenched from the melt with the learned potential PET-MAD, which also gave the vibrations, and relaxed with its cell in r²SCAN (our DFT code). The gap with vibrations is from one snapshot, so its difference from the gap at rest is noisy. A gap is at Γ. It passes over one filled level for every 20 anions, and up to as many empty ones that are spread over fewer than ten atoms. Our DFT code is version 0.2.0, and VASP is version 6.6.1, in our patched build r10. PET-MAD gives forces in two ways, as the gradient of its energy and by a quicker direct prediction, which needn't agree with it. This cell was quenched with the gradient, and the glasses in the method's own check against measurements with the direct forces. The optical permittivity is from r²SCAN in VASP.", "check_against_measurements": {"summary": "This method failed its check, against internal photoemission from one group on 12 channels and photoemission from seven groups on silicon. Between channels, a change in the insulator's conduction edge over the channel's valence edge was 0.68 eV off (root mean square), where 0.5 was allowed and predicting no change gives 0.70. A change of insulator was 0.69 eV off for electrons, against 0.64, and 0.87 for holes, against 0.92. Without silica, both were about twice as far off as predicting no change. Against internal photoemission, the conduction edges of insulators other than silica lay 0.5 eV too low on silicon, on average, and 0.5 eV too high on germanium. Barriers for holes were 0.7 eV too high on average, and Al₂O₃'s and HfO₂'s on silicon 0.9 to 2.3 eV too high. Nine of the alloy channels weren't compared, SiGe among them. The channel's gap, which the barrier for electrons subtracts, is unchecked, as are the density, the permittivity and the bonds.", "properties": {}}, "caveats": ["By our own rule, a cell is partly crystallised if its cations' strongest Bragg peak is over half a perfect crystal's. Glassy ones have 0.15 to 0.4 of it, and some lie between.", "The hybrid's gaps of these glasses can miss those of real films by about 2 eV either way. Silica's is 9.9 eV against a measured 8.9 (Afanas'ev and Stesmans, 2000)."], "quench_ps": 14.1, "partly_crystallised": false, "density_g_cm3": 3.526, "optical_permittivity_zz": 3.872, "gap_ev": {"r2scan": 4.513, "hse06": 5.694, "dielectric_dependent_pbe0": 6.532, "dielectric_dependent_pbe0_with_vibrations": 6.241}, "cations": {"Al": {"anions_around": 4.556, "median_bond_angstrom": 1.8}, "Sc": {"anions_around": 5.8, "median_bond_angstrom": 2.104}}, "largest_force_left_ev_angstrom": 0.035, "structure_from_learned_potential": {"lattice_angstrom": [[11.052, 0.0, 0.0], [0.0, 11.052, 0.0], [0.0, 0.0, 11.052]], "sites_fractional": [["Sc", 0.2139, 0.0601, 0.5405], ["O", 0.5944, 0.4231, 0.8295], ["O", 0.6907, 0.5719, 0.4054], ["Sc", 0.0481, 0.6306, 0.2872], ["Sc", 0.5996, 0.8121, 0.9135], ["Sc", 0.3065, 0.8488, 0.2714], ["O", 0.6442, 0.9643, 0.0136], ["Sc", 0.6859, 0.5194, 0.2271], ["Sc", 0.2682, 0.838, 0.7568], ["O", 0.9013, 0.3877, 0.813], ["Al", 0.3761, 0.3059, 0.4979], ["O", 0.1283, 0.788, 0.219], ["Sc", 0.9993, 0.9296, 0.2883], ["Sc", 0.2451, 0.1752, 0.2678], ["Sc", 0.9461, 0.1405, 0.4761], ["Sc", 0.3227, 0.5298, 0.2761], ["O", 0.9968, 0.6543, 0.0083], ["Sc", 0.4803, 0.0534, 0.3471], ["Sc", 0.0309, 0.817, 0.5786], ["O", 0.6537, 0.7994, 0.7395], ["O", 0.9571, 0.1798, 0.6577], ["O", 0.1591, 0.5317, 0.3996], ["O", 0.7915, 0.0259, 0.8266], ["Sc", 0.3669, 0.1102, 0.7625], ["O", 0.422, 0.2726, 0.6573], ["O", 0.8209, 0.777, 0.8998], ["Al", 0.8052, 0.727, 0.7325], ["O", 0.1146, 0.4343, 0.6368], ["O", 0.4422, 0.8231, 0.803], ["O", 0.4934, 0.214, 0.4387], ["O", 0.3808, 0.4581, 0.4566], ["O", 0.9281, 0.5424, 0.4811], ["O", 0.538, 0.6425, 0.92], ["Sc", 0.5394, 0.7141, 0.3835], ["Sc", 0.2008, 0.7122, 0.0619], ["Sc", 0.445, 0.2854, 0.0821], ["O", 0.7414, 0.3508, 0.2696], ["O", 0.7092, 0.8296, 0.3718], ["O", 0.1966, 0.1604, 0.7069], ["O", 0.5453, 0.0601, 0.7302], ["Sc", 0.8505, 0.9607, 0.9813], ["O", 0.3674, 0.5511, 0.7157], ["O", 0.1927, 0.7129, 0.6228], ["O", 0.707, 0.3396, 0.556], ["Sc", 0.9543, 0.4665, 0.9664], ["Sc", 0.7387, 0.1906, 0.1828], ["O", 0.3446, 0.9689, 0.6315], ["O", 0.0607, 0.9927, 0.4737], ["Sc", 0.0626, 0.2935, 0.7577], ["O", 0.8494, 0.7961, 0.592], ["Al", 0.6557, 0.4125, 0.9783], ["O", 0.221, 0.193, 0.0713], ["O", 0.2983, 0.0074, 0.3663], ["Al", 0.507, 0.6156, 0.0806], ["O", 0.0414, 0.1611, 0.8899], ["O", 0.9712, 0.3163, 0.4349], ["Sc", 0.5998, 0.1812, 0.5872], ["O", 0.7782, 0.5027, 0.0268], ["O", 0.3057, 0.8775, 0.0926], ["O", 0.0196, 0.3479, 0.0837], ["O", 0.8505, 0.8636, 0.1465], ["O", 0.5509, 0.4556, 0.0879], ["O", 0.2582, 0.997, 0.8692], ["Sc", 0.6611, 0.8885, 0.1905], ["O", 0.6535, 0.0585, 0.2765], ["O", 0.8633, 0.0365, 0.3506], ["O", 0.9898, 0.7736, 0.3997], ["O", 0.4142, 0.1278, 0.1864], ["O", 0.7264, 0.5871, 0.705], ["Sc", 0.4164, 0.3996, 0.7936], ["Sc", 0.8042, 0.4132, 0.4317], ["Sc", 0.8254, 0.6949, 0.4364], ["Sc", 0.8307, 0.6925, 0.0783], ["O", 0.1743, 0.7275, 0.8749], ["O", 0.5157, 0.5902, 0.2542], ["Al", 0.1055, 0.0318, 0.8234], ["Sc", 0.3276, 0.0426, 0.0339], ["O", 0.3189, 0.3573, 0.2064], ["Al", 0.7258, 0.9872, 0.4247], ["O", 0.6417, 0.7203, 0.1058], ["Al", 0.0068, 0.7636, 0.8873], ["O", 0.7731, 0.085, 0.5551], ["O", 0.0217, 0.9209, 0.9261], ["O", 0.2424, 0.2266, 0.4514], ["Al", 0.8202, 0.1215, 0.7074], ["Sc", 0.2002, 0.3961, 0.0575], ["O", 0.3419, 0.699, 0.3736], ["Sc", 0.0348, 0.1715, 0.0717], ["O", 0.9758, 0.685, 0.7492], ["O", 0.6469, 0.2549, 0.0283], ["Sc", 0.6299, 0.1163, 0.8893], ["O", 0.4469, 0.1473, 0.9319], ["O", 0.4936, 0.8681, 0.2779], ["O", 0.353, 0.6323, 0.1023], ["O", 0.353, 0.3752, 0.9547], ["Sc", 0.5453, 0.6369, 0.735], ["O", 0.1044, 0.9299, 0.6996], ["O", 0.1579, 0.5482, 0.1604], ["O", 0.8622, 0.6128, 0.2418], ["Sc", 0.1376, 0.5796, 0.7504], ["Sc", 0.3232, 0.6118, 0.5353], ["Al", 0.0577, 0.4446, 0.4883], ["O", 0.8611, 0.1145, 0.0827], ["O", 0.1259, 0.451, 0.8844], ["O", 0.0875, 0.0833, 0.2319], ["Sc", 0.7482, 0.4062, 0.72], ["O", 0.7059, 0.2245, 0.7542], ["O", 0.4889, 0.715, 0.566], ["O", 0.577, 0.9934, 0.4966], ["Sc", 0.5207, 0.8959, 0.6444]]}, "structure_after_r2scan": {"lattice_angstrom": [[11.293, -0.083, 0.065], [-0.083, 10.854, 0.007], [0.065, 0.007, 11.036]], "sites_fractional": [["Sc", 0.2153, 0.0513, 0.538], ["O", 0.5953, 0.4308, 0.8265], ["O", 0.6919, 0.571, 0.4041], ["Sc", 0.0452, 0.6275, 0.2726], ["Sc", 0.5791, 0.8229, 0.9131], ["Sc", 0.3172, 0.8399, 0.265], ["O", 0.6424, 0.9673, 0.0163], ["Sc", 0.6825, 0.5205, 0.2281], ["Sc", 0.266, 0.8378, 0.7564], ["O", 0.9045, 0.3887, 0.8066], ["Al", 0.3721, 0.3027, 0.4996], ["O", 0.1311, 0.7884, 0.2169], ["Sc", 0.0054, 0.9258, 0.292], ["Sc", 0.2468, 0.1709, 0.2689], ["Sc", 0.9478, 0.1336, 0.4762], ["Sc", 0.3151, 0.531, 0.2844], ["O", 0.9946, 0.6503, 0.0094], ["Sc", 0.4829, 0.0534, 0.3424], ["Sc", 0.0315, 0.8106, 0.5784], ["O", 0.6514, 0.8029, 0.7481], ["O", 0.9566, 0.1698, 0.6593], ["O", 0.1419, 0.5251, 0.3855], ["O", 0.7843, 0.0263, 0.8254], ["Sc", 0.3671, 0.1091, 0.756], ["O", 0.4195, 0.2714, 0.6563], ["O", 0.8303, 0.7769, 0.8982], ["Al", 0.8044, 0.7358, 0.7361], ["O", 0.1112, 0.4342, 0.6318], ["O", 0.4371, 0.831, 0.8053], ["O", 0.4895, 0.215, 0.4381], ["O", 0.3666, 0.4574, 0.4605], ["O", 0.9173, 0.5374, 0.496], ["O", 0.5344, 0.649, 0.9308], ["Sc", 0.5426, 0.7105, 0.3851], ["Sc", 0.2068, 0.7188, 0.0596], ["Sc", 0.4429, 0.2955, 0.0862], ["O", 0.7391, 0.3486, 0.265], ["O", 0.7074, 0.8271, 0.3753], ["O", 0.1954, 0.1576, 0.7045], ["O", 0.5444, 0.062, 0.7286], ["Sc", 0.8507, 0.9613, 0.9763], ["O", 0.385, 0.5472, 0.7199], ["O", 0.1975, 0.7065, 0.6261], ["O", 0.7026, 0.3429, 0.5549], ["Sc", 0.9537, 0.4609, 0.9658], ["Sc", 0.7355, 0.1923, 0.173], ["O", 0.3479, 0.9658, 0.6275], ["O", 0.0632, 0.9849, 0.4715], ["Sc", 0.0618, 0.2916, 0.7544], ["O", 0.8519, 0.8028, 0.5946], ["Al", 0.6538, 0.4172, 0.9753], ["O", 0.2201, 0.193, 0.0725], ["O", 0.3029, 0.0027, 0.361], ["Al", 0.5053, 0.6189, 0.0931], ["O", 0.0464, 0.1641, 0.8911], ["O", 0.9648, 0.3131, 0.4348], ["Sc", 0.5983, 0.1837, 0.5837], ["O", 0.7793, 0.5006, 0.0196], ["O", 0.3026, 0.8873, 0.0888], ["O", 0.0197, 0.3472, 0.087], ["O", 0.8479, 0.862, 0.1421], ["O", 0.5517, 0.4583, 0.0875], ["O", 0.2571, 0.9995, 0.8665], ["Sc", 0.6675, 0.8862, 0.1915], ["O", 0.6587, 0.0597, 0.2786], ["O", 0.8667, 0.0242, 0.3556], ["O", 0.9901, 0.7638, 0.3993], ["O", 0.4175, 0.1316, 0.1826], ["O", 0.7306, 0.5923, 0.7072], ["Sc", 0.4201, 0.3932, 0.7995], ["Sc", 0.8024, 0.4094, 0.4273], ["Sc", 0.8253, 0.694, 0.4388], ["Sc", 0.8292, 0.6885, 0.0755], ["O", 0.171, 0.7264, 0.8756], ["O", 0.5111, 0.5778, 0.2647], ["Al", 0.1091, 0.0358, 0.8175], ["Sc", 0.3282, 0.0521, 0.028], ["O", 0.3168, 0.3582, 0.2083], ["Al", 0.7253, 0.988, 0.4242], ["O", 0.6465, 0.708, 0.1228], ["Al", 0.006, 0.7631, 0.8887], ["O", 0.7701, 0.0895, 0.5522], ["O", 0.0213, 0.9243, 0.9213], ["O", 0.2428, 0.2202, 0.4523], ["Al", 0.816, 0.1217, 0.7047], ["Sc", 0.1978, 0.3942, 0.0556], ["O", 0.3456, 0.699, 0.3845], ["Sc", 0.0353, 0.1682, 0.0743], ["O", 0.9778, 0.688, 0.7464], ["O", 0.6461, 0.2572, 0.0226], ["Sc", 0.6275, 0.1205, 0.8862], ["O", 0.4438, 0.1629, 0.9222], ["O", 0.4982, 0.8658, 0.2745], ["O", 0.3604, 0.6615, 0.1268], ["O", 0.3533, 0.3906, 0.9619], ["Sc", 0.5548, 0.6291, 0.7426], ["O", 0.1115, 0.9279, 0.6949], ["O", 0.1675, 0.5515, 0.1492], ["O", 0.8632, 0.607, 0.2407], ["Sc", 0.1262, 0.5782, 0.7492], ["Sc", 0.3368, 0.6139, 0.5488], ["Al", 0.0479, 0.4453, 0.4871], ["O", 0.8628, 0.116, 0.0814], ["O", 0.123, 0.4449, 0.8817], ["O", 0.0867, 0.0861, 0.2374], ["Sc", 0.7541, 0.4098, 0.7165], ["O", 0.7066, 0.2282, 0.753], ["O", 0.4993, 0.7116, 0.5708], ["O", 0.5771, 0.9948, 0.495], ["Sc", 0.5215, 0.8948, 0.6435]]}, "run_times": ["r²SCAN and HSE06 on the channel's crystal in our DFT code (8 atoms): 44 s on 16 vCPUs (Intel Xeon).", "melt and quench of the insulator on the channel with PET-MAD, 10 runs (239 atoms): 478 to 1,425 s each on 16 vCPUs (AMD EPYC, Intel Xeon).", "r²SCAN relaxation of the stack in our DFT code, 10 runs (239 atoms): 214 to 675 s each on 16 vCPUs (AMD EPYC, Intel Xeon).", "melt, quench and vibrations of the glass with PET-MAD, on its energy's gradient, 6 runs (110 atoms): 2,398 to 2,670 s each on 4 vCPUs (Intel Xeon).", "r²SCAN relaxation of the glass in our DFT code, 6 runs (110 atoms): 68 to 309 s each on 16 vCPUs (AMD EPYC, Intel Xeon).", "levels of the glass in our DFT code, once with HSE06 and twice with dielectric-dependent PBE0, 6 runs (110 atoms): 219 to 771 s each on 16 vCPUs (AMD EPYC, Intel Xeon)."]}